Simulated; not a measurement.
{"formula": "Ti4Rh15Sn", "space_group": "P4/mmm", "property": "relaxed structure and formation energy", "method": {"name": "r²SCAN", "program": "dft", "known_error": "On alloys and other crystals with few anions or none in our tests, it missed measured formation enthalpies by 0.05 eV per atom and volumes by 1.5% on average. Its competing phases and elements may have used any of our builds. Put on one zero, their energies agreed within 0.13 meV per atom in nine of ten, but about one magnetic run in fifty ended in another state."}, "notes": ["A learned potential took the relaxation's first steps, and DFT finished it. No distortion of lower symmetry was looked for, except any that an order of spins or orbitals brings, so the crystal may be unstable against one.", "The values with spin–orbit coupling rest on a further run, with no atom moved. All the others leave it out.", "The hull is built from a list of measured and predicted phases of these elements, in the same method. Most of those were relaxed by a learned potential and then loosely by DFT, which in a few left the potential's cell as it was.", "In our tests the cohesive energies of 22 transition metals missed by 0.4 eV per atom on average, and a compound carries its elements' errors in proportion.", "The states at the Fermi level are averaged over about 0.1 eV.", "A label such as Ti1 counts that element's sites, in the structure's order.", "The formation energy is relative to ω-Ti (lower in r²SCAN than its usual form), fcc Rh and grey Sn.", "Our list of phases has no other structure of this formula, so none was compared.", "r²SCAN puts grey tin, the reference for Sn, about 0.1 eV per atom too far below white tin, the metal (against the real difference in Mehl et al., arXiv:2010.07168). So a metal's formation energy can be about 0.1 eV too high for each Sn atom, as our fit to measured intermetallics also finds, with a wide scatter. That changes its energy above the hull only where elemental Sn is a competing phase."], "values": {"formation_energy_eV_per_atom": -0.595, "energy_above_hull_meV_per_atom": 2, "cohesive_energy_eV_per_atom": 5.78, "band_gap_eV": 0.0, "states_at_fermi_level_per_eV_per_atom": 0.85, "unenhanced_sommerfeld_coefficient_mJ_per_K2_per_mol_of_atoms": 2.0, "density_g_per_cm3": 10.85, "volume_Å3_per_atom": 14.18, "magnetic_order": "none", "formation_energy_with_spin_orbit_eV_per_atom": -0.592, "band_gap_with_spin_orbit_eV": 0.0, "states_at_fermi_level_with_spin_orbit_per_eV_per_atom": 0.86, "dimensions_of_bonding": 3, "is_polar": false, "nearest_neighbours_Å": {"Ti–Rh": 2.66, "Rh–Rh": 2.68, "Rh–Sn": 2.72}, "neighbours": {"Ti1 and Ti2": "12 Rh at 2.66 to 2.73 Å [cuboctahedron]", "Rh1": "4 Sn at 2.72 Å and 8 Rh at 2.80 Å [cuboctahedron]", "Rh2, Rh3, Rh4 and Rh6": "4 Ti at 2.70 to 2.73 Å and 8 Rh at 2.68 to 2.72 Å [cuboctahedron]", "Rh5": "2 Ti at 2.66 Å, 8 Rh (2 at 2.68, 4 at 2.72 and 2 at 2.80 Å) and 2 Sn at 2.80 Å [cuboctahedron]", "Sn": "12 Rh (4 at 2.72 and 8 at 2.80 Å) [cuboctahedron]"}, "shortest_distances_of_other_pairs_Å": {"Ti–Ti": 3.8, "Sn–Sn": 3.84, "Ti–Sn": 3.88}, "lowest_mixture_of_other_formulas": [{"formula": "Ti2Rh9Sn", "space_group": "P4/mmm", "share_of_atoms": 0.6, "formation_energy_eV_per_atom": -0.547, "structure_is_by_analogy": true}, {"formula": "TiRh3", "space_group": "Pm-3m", "share_of_atoms": 0.4, "formation_energy_eV_per_atom": -0.671, "structure_is_from": "the Materials Project"}], "energy_above_that_mixture_meV_per_atom": 2}, "structure": {"cell": {"a": 3.842, "c": 19.215}, "sites": [["Ti", "2g", 0, 0, 0.2018], ["Ti", "2g", 0, 0, 0.4011], ["Rh", "1c", 0.5, 0.5, 0], ["Rh", "2e", 0, 0.5, 0.5], ["Rh", "2h", 0.5, 0.5, 0.2038], ["Rh", "2h", 0.5, 0.5, 0.401], ["Rh", "4i", 0, 0.5, 0.1062], ["Rh", "4i", 0, 0.5, 0.3025], ["Sn", "1a", 0, 0, 0]], "relaxed_in": "r²SCAN", "before_relaxation": {"source": "a guess, made by putting other elements into another crystal's structure, and relaxing or resizing it with learned potentials", "space_group": "P4/mmm", "cell": {"a": 3.844, "c": 19.265}, "sites": [["Ti", "2g", 0, 0, 0.2015], ["Ti", "2g", 0, 0, 0.4007], ["Rh", "1c", 0.5, 0.5, 0], ["Rh", "2e", 0, 0.5, 0.5], ["Rh", "2h", 0.5, 0.5, 0.2033], ["Rh", "2h", 0.5, 0.5, 0.4011], ["Rh", "4i", 0, 0.5, 0.106], ["Rh", "4i", 0, 0.5, 0.3024], ["Sn", "1a", 0, 0, 0]]}}, "notes_on_the_results": {"notes": ["The relaxed crystal is itself among the listed phases, one built by analogy with a form of Ti₄Ni₁₅Sn.", "No lower state came from starting with parallel or opposed spins."]}, "run_times": {"relaxation_and_ground_state": ["The learned potential PET-MAD, first guess at the structure, which DFT may not use (20 atoms): 11 s on 4 vCPUs (Intel Xeon).", "r²SCAN single point, 2 runs (20 atoms): 14 s (128 k-points, light settings) and 42 s (36 k-points, spin-polarised) on 4 vCPUs (Intel Xeon).", "r²SCAN single point, 19 runs (20 atoms): from 14 s to 50 s (both of those: 128 k-points, spin-polarised, light settings) on 16 vCPUs (Intel Xeon), summing to 7.9 min.", "r²SCAN relaxation (20 atoms, 128 k-points, 4 steps): 13 s on 16 vCPUs (Intel Xeon).", "r²SCAN single point with band energies (20 atoms, 162 k-points, bands at 111 k-points): 21 s on 16 vCPUs (Intel Xeon).", "r²SCAN single point with density of states (20 atoms, 98 k-points, 784-point k-mesh for the density of states): 23 s on 16 vCPUs (Intel Xeon).", "r²SCAN+SOC single point with density of states (20 atoms, 98 k-points, 784-point k-mesh for the density of states): 77 s on 16 vCPUs (Intel Xeon).", "Together these used 2.8 vCPU-hours."]}}